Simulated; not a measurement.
{"film": "amorphous Ga–Zn oxide (Ga:Zn = 1:5)", "defect": "an oxygen vacancy", "method": "Plane-wave PAW DFT in VASP 6.6.1, with the potentials In_d, Ga_d_GW, Zn, O and H, at 450 eV, in a periodic amorphous cell of about 72 metal atoms, made self-consistent at the one k-point (¼, ¼, ¼). Each run begins with a rough one in PBEsol, which in a charged cell gives a BRMIX warning, as it starts from neutral atoms. Every run is a single point at a structure that r²SCAN relaxed in our DFT code, in a cell that a learned potential had quenched. A defect's structure is a minimum from a search about one site. It needn't be the lowest there, nor its charge the stable one. The cell has one defect for about 100 O, and a uniform background cancels any charge. Its O are matched to the perfect film's by the least movement, which also names any vacant site, and a distance from the defect is from the nearest of that site and its H. r²SCAN and LAK are meta-GGAs, and HSE06 is a screened hybrid. A shift is a core electron's binding energy, as XPS sees it, less its element's mean in the perfect cell. An initial-state shift has no hole, and is that of the depth of r²SCAN's 1s level, for the metals too. A shift with the hole comes from the cost in total energy of taking an electron from one atom's O 1s, In 3d, Ga 2p or Zn 2p shell and out of the cell, while the valence electrons relax, without spin, and the atoms and the other core electrons are held. That cost less the 1s level's depth is set against its mean over eight O, or two atoms of that metal, drawn at random from the perfect cell, and the difference is added to the initial-state shift. A defect's cell is aligned with the perfect one on the levels of the half of the atoms that lie furthest from the defect. The atoms described are any hydroxyl's O, the nearest metal to any H on metal and, where electrons are trapped, the nearby metal or pair of metals whose spheres gain most s electrons in r²SCAN. Beside an H, those must also match the metals that hold the electrons in our DFT code. If that leaves no O or no metal, the most changed one is added, which is that within 4 Å whose 1s level the defect moves most, up or down. In, Ga and Zn count as bonded to O within 2.65, 2.35 and 2.5 Å, and to H within 2.45, 2.2 and 2.25, and H to O within 1.3.", "film's_making": "The film is modelled by 7 cubic, periodic and stoichiometric cells of 150 atoms, with no surface and no hydrogen of their own. A learned potential cooled each from a melt, at 30 K/ps from 1,900 to 700 K, at no pressure. Most compositions were cooled more slowly, but those like this one then tend to crystallise. 1 more of this film's cells was dropped for beginning to crystallise. r²SCAN relaxed the cells to zero pressure, though a cube keeps a shear stress of about 1 GPa, and aged them: it put a vacancy (neutral, and +2) or a proton at each O, or a hydride beside each metal atom, relaxed, undid that and relaxed again, and kept any form that was over 0.04 eV lower with no O–O or metal–metal bond. A wider search can still find lower ones. A sputtered or ALD film isn't made so, and its structure may differ.", "known_errors": "An initial-state shift can have the wrong sign beside a defect: in our first 450 or so defects, r²SCAN's hole added 0.4 to 1.0 eV at a hydroxyl, and took 0.3 to 1.0 eV from a metal with trapped electrons, 0.2 ± 0.1 from a hydride's metal and 0.1 ± 0.2 from an O beside a vacancy. Beside a charged defect that was alone, with no free carriers, the shifts would be roughly 0.2 eV higher for each positive charge and lower for each negative one, which can be 100% of them, and that isn't added. The few drawn atoms leave the zero of the shifts with a hole unsure by about 0.04 eV, or 8% of a shift of 0.5 eV. In five defects' cells, a cutoff of 600 eV or four k-points moved r²SCAN's shifts by at most 0.01 eV, or 2% of their mean size. Between gases, such shifts were within about 5% of those of PySCF with all electrons, though each metal had only two or three gases. No larger cell was tried, and no second code has repeated a film.", "lab_check": "Against hydroxyls' measured O 1s shifts in eight crystalline hydroxides and oxyhydroxides, r²SCAN's were 14% (0.16 eV) off on average, mostly too small, which passes our bar of 25%. LAK's and HSE06's were 12% off. In amorphous InGaZnO₄, ZnGa₂O₄ and ZnAl₂O₄, seven separations of O 1s from a metal's line, less the same in that metal's own oxide, were 92% (0.23 eV) off in r²SCAN, which misses that bar, though the sources themselves scatter by 0.1 to 0.3 eV. The shifts of metal–metal bonds in GaSe and InSe had the right sign and were 33% too small, but are too few for a test. No shift at a vacancy or a hydride was checked.", "series": "XPS shifts: oxygen vacancies in amorphous Ga–Zn oxide (Ga:Zn = 1:5)", "cell": {"name": "cell 7, site 124", "atoms_with_no_defect": "Ga12 Zn60 O78", "side_Å": 12.29, "film's_density_g/cm³": 5.27}, "charge": "0", "metals_about_the_vacant_site_in_the_perfect_film": "Zn4", "atoms_within_4_Å_of_the_defect_or_described_below,_by_their_numbers_in_this_cell,_xyz_in_Å": "the vacant site: 0.00 0.00 0.00; Zn 43: -1.27 -0.87 0.02; Zn 36: -0.24 0.72 1.55; Zn 31: -0.99 1.19 -1.78; O 108: 0.51 2.25 -1.36; O 116: -0.64 -2.39 -1.30; O 137: -2.62 0.20 -1.14; Zn 59: 2.72 -1.00 -0.39; Zn 40: 0.54 -1.31 -2.65; O 131: 2.15 -0.20 -2.20; O 82: -0.57 2.74 1.29; O 89: 1.20 0.60 2.94; O 110: -2.40 -1.91 1.36; O 143: -0.92 -0.08 -3.28; O 81: 2.09 -2.68 -0.94; O 80: -1.97 0.81 2.84; Ga 7: 0.57 -3.50 -0.39; Zn 65: 2.14 1.83 -2.23; Ga 11: 0.16 3.60 -0.20; O 87: 3.56 0.33 0.56; Zn 20: 2.99 0.84 2.31; Zn 45: -2.61 2.30 1.75", "about_this_form": ["In r²SCAN this form's highest filled level lies 0.3 to 0.7 eV under the conduction edge. ", "The film doesn't go back once this defect is undone, so its changes include a lasting rearrangement."], "atoms": [{"line": "O 1s of atom 110", "is": "the most changed O within 4 Å", "neighbours_(and_how_many_O_each_metal_has)": "Ga at 1.85 Å (4 O), Zn at 1.97 Å (4 O), Zn at 2.01 Å (4 O), Zn at 2.03 Å (3 O)", "from_the_defect_Å": 3.35, "in_the_perfect_film": "Ga at 1.88 Å (4 O), Zn at 1.94 Å (4 O), Zn at 2.00 Å (4 O), Zn at 2.01 Å (4 O)", "moved_from_there_Å": 0.07, "initial-state_shift_in_r²SCAN_eV": 0.22, "of_which_the_change_from_the_perfect_film_eV": -0.29, "shift_with_the_hole_eV": {"r²SCAN": 0.22, "LAK": 0.21, "HSE06": 0.18}}, {"line": "Zn 2p of atom 43", "is": "a metal with a share of the trapped electrons", "neighbours": "O at 2.03, 2.08 and 2.10 Å; nearest metal Zn at 2.44 Å", "from_the_defect_Å": 1.54, "in_the_perfect_film": "O at 1.94, 1.95, 1.99 and 2.00 Å; nearest metal Zn at 2.78 Å", "moved_from_there_Å": 0.44, "s_electrons_gained_in_r²SCAN": 0.09, "initial-state_shift_in_r²SCAN_eV": 0.6, "of_which_the_change_from_the_perfect_film_eV": 0.56, "shift_with_the_hole_eV": {"r²SCAN": -0.19, "LAK": -0.24, "HSE06": -0.31}}, {"line": "Zn 2p of atom 36", "is": "a metal with a share of the trapped electrons", "neighbours": "O at 2.01, 2.07 and 2.16 Å; nearest metal Zn at 2.44 Å", "from_the_defect_Å": 1.72, "in_the_perfect_film": "O at 1.94, 1.95, 1.98 and 2.03 Å; nearest metal Zn at 2.95 Å", "moved_from_there_Å": 0.29, "s_electrons_gained_in_r²SCAN": 0.09, "initial-state_shift_in_r²SCAN_eV": 0.38, "of_which_the_change_from_the_perfect_film_eV": 0.71, "shift_with_the_hole_eV": {"r²SCAN": -0.35, "LAK": -0.4, "HSE06": -0.46}}], "other_atoms_within_4_Å": {"columns": "the atom (and its neighbours), its distance from the defect in Å, its initial-state shift in r²SCAN, and the change in that from the perfect film, in eV", "rows": ["Zn 31 (4 O, was 5 O) 2.36 -0.24 0.32", "O 108 (GaZn2) 2.68 -0.36 0.26", "O 116 (GaZn3) 2.79 0.43 0.13", "O 137 (Zn5) 2.87 -0.15 -0.02", "Zn 59 (4 O) 2.92 0.54 0.85", "Zn 40 (4 O, was 5 O) 3.01 0.15 0.19", "O 131 (Zn4) 3.08 0.22 0.23", "O 82 (GaZn3) 3.08 0.06 0.19", "O 89 (Zn4) 3.23 0.29 0.26", "O 143 (Zn4) 3.41 -0.24 0.06", "O 81 (GaZn2, was GaZn3) 3.53 0.01 0.13", "O 80 (Zn4) 3.55 -0.10 -0.01", "Ga 7 (4 O) 3.57 0.28 0.18", "Zn 65 (4 O) 3.59 -0.38 0.06", "Ga 11 (4 O) 3.61 -0.16 0.08", "O 87 (Zn3) 3.62 -0.22 0.08", "Zn 20 (4 O) 3.87 0.40 0.10", "Zn 45 (4 O, was 5 O) 3.90 -0.17 0.11"]}, "initial-state_shifts_in_r²SCAN_of_the_cell's_77_O": {"mean_change_from_the_perfect_film_of_the_11_within_4_Å_eV": 0.09, "greatest_eV": {"here": 0.86, "at_the_same_sites_in_the_perfect_film": 0.79}, "number_over_+0.8_eV": {"here": 2, "at_the_same_sites_in_the_perfect_film": 0}}, "mean_seconds_for_one_hole_on_16_vCPUs,_with_the_last_two_starting_from_r²SCAN's_orbitals": {"the start in PBEsol": 287, "r²SCAN": 243, "LAK": 289, "HSE06": 2197}, "run_times": ["r²SCAN ground state, with core levels and field gradients, in VASP, 2 runs (149 to 150 atoms): 432 to 501 s each on 16 vCPUs (Intel Xeon).", "single points with a core hole in r²SCAN, then LAK, then HSE06, in VASP, 3 runs (149 atoms): 2,569 to 3,586 s each on 16 vCPUs (AMD EPYC, Intel Xeon).", "LAK ground state, with core levels and field gradients, in VASP (149 atoms): 317 s on 16 vCPUs (AMD EPYC).", "HSE06 ground state, with core levels and field gradients, in VASP (149 atoms): 3,052 s on 16 vCPUs (AMD EPYC)."]}